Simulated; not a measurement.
{"film": "hydrogenated amorphous silicon carbide (SiC:H) with 42% H", "guest": "Ba", "charge": "0", "method": "Plane-wave PAW DFT in our DFT code, at Γ, in fixed periodic cells with one added atom of the guest. Many starts were proposed by a learned potential, and r²SCAN found every structure here, with a cutoff of 330 eV, coarse grids and a held total spin. Energies are single points at those structures, with a free spin and the program's search for lower electronic states, in r²SCAN, r²SCAN+rVV10 and PBEsol at 570 eV, and in HSE06 and DD-PBE0 at 510 eV. (The cutoffs are smooth, and the program's warnings quote their upper ends, 10% higher.) Another method may prefer another site, spin or path than r²SCAN's. DD-PBE0 is PBE0 with 1/ε∞ of exact exchange, here 0.24. A full shell with a wide gap was tested for a magnetic state only in r²SCAN. There is no spin–orbit coupling, and no thermal or zero-point term. A cell's highest filled and lowest empty Kohn–Sham levels are given where they lie at the guest, shifted for its images, which can put them outside the gap.", "cells": "The film is modelled by 5 periodic cells, with no surface, which were chosen from 12 for a low energy and a wide gap. Each was built from chosen groups, with no dangling bond, by Wooten, Winer and Weaire's bond switching on our own rough springs, at a chosen 1.95 g/cm³, so its chemistry is assumed, and a deposited film has more defects. The learned potential PET-MAD-S 1.6 then relaxed each, with or without a brief anneal, and kept whichever of 70 or more local disturbances lowered it, and r²SCAN+rVV10 relaxed it to zero stress. This record uses 3 of them.", "check_against_measurements": "This film and charge haven't been checked. In the method's main check, which it missed, singly charged ions' barriers in SiO₂ and As₂Se₃ were about a quarter too low. Six looser comparisons were from 56% too low to 31% too high, and four disputed or doubtful measurements were missed by factors of 2 to 9.", "known_errors": "Cells' barriers scatter by a median 21% of their mean. A missed chain leaves a barrier too high, and a missed site too low. Searched twice as hard from another seed, 11 barriers under 2.8 eV moved by a mean of 7% (37% at worst). Higher ones are usually too high: 11 moved by a mean of 12% (39% at worst), mostly downwards. The RPA, at r²SCAN's structures, differed from 113 full shells' barriers by a mean of 4%, and VASP's r²SCAN from 14 barriers by 1%. In cells four times as large, 9 barriers at charge +1 moved by a mean of 1.4%, and 3 other saddles weren't found again. Real films have rarer and deeper traps, and other defects, than a few small cells do.", "film_alone": {"atoms_in_a_cell": {"Si": 40, "C": 44, "H": 60}, "density_g_per_cm3": 1.98, "r²SCAN_permittivity_at_Γ_as_a_median_of_three_cells": {"static": 5.76, "optical": 4.25}, "gap_at_Γ_eV": {"r²SCAN": 3.09, "r²SCAN+rVV10": 3.06, "PBEsol": 2.67, "HSE06": 3.7, "DD-PBE0": 4.37}}, "definitions": "A cell's barrier is the highest top on the lowest chain of hops found that takes the guest from its lowest site to a site at least 10 Å away, and counts from the lowest site. The search, in r²SCAN, pulled the guest from the low sites in many directions, ran elastic bands between some of them, converged the saddles that mattered, and relaxed to both sides of each. The other methods were run only at the first site and r²SCAN's one or two highest tops, so they can miss their own highest. It's that atom's own barrier, with no field and no other defect. The charge is the whole cell's, and the barrier has no correction for its images. The film's strain energy is that of its atoms as they stand, with the guest taken away, over the untouched film. Its lasting change compares the last site with the first, each emptied and relaxed. Two of the film's atoms count as bonded up to 0.33 Å over their covalent radii's sum, unless both are Si, Ge, B or P and they share two or more N, O or C neighbours. A bond is listed as broken or made only if their distance also changes by over 0.5 Å, and a metal's contacts with metals, Si or Ge aren't listed.", "this_charge's_mean_energy_over_the_stablest_at_mid-gap_eV": {"r²SCAN": 0.0, "HSE06": 0.0}, "mean_barrier_eV": {"r²SCAN": 2.96, "r²SCAN+rVV10": 2.96, "PBEsol": 2.66, "HSE06": 2.9, "DD-PBE0": 2.91}, "methods_spread_percent_of_r²SCAN's": 10, "methods_agree_on_the_cells'_order": true, "rates": {"about": "log₁₀ of the rate a second of such a move, from each method's mean barrier, with an assumed prefactor of 10¹³ a second, no field, and the film and the charge unchanged. An error of 0.2 eV is 1.5 powers of ten at 400 °C.", "100 °C": {"r²SCAN": -27.0, "r²SCAN+rVV10": -27.0, "PBEsol": -22.9, "HSE06": -26.2, "DD-PBE0": -26.3, "r²SCAN's_slowest_and_fastest_cells": [-36.5, -12.4]}, "400 °C": {"r²SCAN": -9.2, "r²SCAN+rVV10": -9.2, "PBEsol": -6.9, "HSE06": -8.7, "DD-PBE0": -8.8, "r²SCAN's_slowest_and_fastest_cells": [-14.4, -1.1]}}, "by_cell": {"cell 1": {"search": "6 paths that a learned potential proposed, 370 pulls (67 of them drawing together atoms of the film that had lost a bond) and 11 bands met 155 sites and 43 converged saddles, in 19,505 force calls, of which the last 7,239 gained little or nothing.", "barrier_eV": {"r²SCAN": 3.35, "r²SCAN+rVV10": 3.36, "PBEsol": 2.85, "HSE06": 3.14, "DD-PBE0": 3.14}, "r²SCAN": {"lowest_site": {"film's_bonds_changed": {"broken": {"C–H": 1}, "made": {"Si–H": 1}}, "neighbours_Å": "H 2.32, H 2.55, H 2.65, H 2.75, H 2.85, H 2.90, C 2.90, H 2.94, H 2.97, H 3.05, H 3.05", "cell's_moment_μB": 0, "film's_strain_energy_eV": 4.67, "atoms_within_3.6_Å_of_the_guest_xyz": "H -1.62 0.50 -1.59; H 0.94 1.64 -1.70; H -2.62 0.24 0.30; H 0.74 -0.48 -2.60; H 0.08 -2.81 0.47; H 0.86 2.23 1.65; C 1.13 -1.20 2.39; H 2.62 1.29 0.29; H -1.14 1.52 2.28; H 2.85 0.18 -1.06; H -1.83 -0.10 2.44; H -1.86 -1.85 -1.91; C -1.26 0.67 2.96; Si -3.19 0.16 -1.13; Si 2.86 -0.74 1.82; Si 0.46 -2.86 1.96; C 3.15 1.01 1.22"}, "highest_top": {"distance_from_the_lowest_site_Å": 5.6, "film's_bonds_changed_since_then": {"broken": {"Si–H": 1, "C–H": 1}, "made": {"Si–H": 1, "C–H": 1}}, "neighbours_Å": "H 2.20, H 2.21, H 2.41, H 2.51, C 2.83, H 2.90, H 2.91", "cell's_moment_μB": 0, "highest_filled_level": {"over_the_film's_valence_edge_eV": 0.66, "share_on_the_guest": 0.06}, "film's_strain_energy_eV": 6.2, "atoms_within_3.6_Å_of_the_guest_xyz": "H 0.13 -0.97 -1.97; H -1.81 -1.20 -0.39; H -1.33 0.87 1.81; H 2.21 1.18 0.27; C 1.83 1.68 -0.63; C -0.90 -1.79 2.00; Si -0.75 -0.12 2.77; H 2.13 -0.60 -1.84; H -0.89 1.73 -2.14; H 1.69 0.10 2.37; C -0.55 -0.99 -2.80; H -2.55 0.70 -1.74; Si -2.02 -2.48 0.59; Si 2.27 0.86 -2.20; H -0.26 2.49 2.14; C 1.01 0.33 3.19"}, "hops": [{"top_eV": 2.71, "neighbours_at_the_top_Å": "H 2.26, H 2.46, H 2.50, H 2.56, H 2.74, H 2.76, H 3.02", "next_site_eV": 1.54, "neighbours_there_Å": "H 2.31, H 2.41, H 2.55, H 2.58, H 2.61, H 2.65, H 2.83, H 2.94, H 2.95", "guest_moves_Å": 2.7, "film's_largest_move_Å": 3.9, "lesser_sites_passed": 5}, {"top_eV": 2.69, "neighbours_at_the_top_Å": "H 2.35, H 2.37, H 2.43, H 2.45, H 2.50, H 2.54, H 2.88, H 2.96", "next_site_eV": 1.39, "neighbours_there_Å": "H 2.17, H 2.33, H 2.47, H 2.49, H 2.60, H 2.70, H 2.71, H 3.02, C 3.07", "guest_moves_Å": 0.8, "film's_largest_move_Å": 2.6, "lesser_sites_passed": 1}, {"top_eV": 3.35, "neighbours_at_the_top_Å": "H 2.20, H 2.21, H 2.41, H 2.51, C 2.83, H 2.90, H 2.91", "next_site_eV": 0.92, "neighbours_there_Å": "H 2.33, H 2.41, H 2.54, H 2.56, H 2.73, H 2.85, C 2.87, C 3.03", "guest_moves_Å": 4.3, "film's_largest_move_Å": 0.5}, {"top_eV": 2.7, "neighbours_at_the_top_Å": "H 2.39, H 2.40, H 2.42, H 2.58, H 2.85, C 2.92, H 3.01, C 3.14", "next_site_eV": 0.58, "neighbours_there_Å": "H 2.43, H 2.59, H 2.60, H 2.85, H 2.90, C 3.16, C 3.19", "guest_moves_Å": 0.3, "film's_largest_move_Å": 2.5}, {"top_eV": 1.51, "neighbours_at_the_top_Å": "H 2.44, H 2.50, H 2.66, H 2.67, H 2.79, H 2.86, C 3.08, C 3.19", "next_site_eV": 0.69, "neighbours_there_Å": "H 2.29, H 2.56, H 2.63, H 2.73, H 2.78, H 2.97, H 3.05, C 3.26, C 3.32", "guest_moves_Å": 0.3, "film's_largest_move_Å": 2.4}, {"top_eV": 2.23, "neighbours_at_the_top_Å": "H 2.15, H 2.30, H 2.49, H 2.56, H 2.57, H 2.88, H 2.88", "next_site_eV": 1.58, "neighbours_there_Å": "H 2.31, H 2.46, H 2.52, H 2.56, H 2.61, H 2.64, H 2.83, H 3.00, H 3.02, Si 3.15", "guest_moves_Å": 2.1, "film's_largest_move_Å": 2.9, "lesser_sites_passed": 1}], "film's_bonds_changed_at_the_end": {"broken": {"Si–H": 2}, "made": {"C–H": 1}}, "lasting_change_in_the_film_eV": 0.1}}, "cell 2": {"search": "6 paths that a learned potential proposed, 350 pulls (78 of them drawing together atoms of the film that had lost a bond) and 6 bands met 136 sites and 46 converged saddles, in 18,743 force calls, of which the last 7,087 gained little or nothing.", "barrier_eV": {"r²SCAN": 3.66, "r²SCAN+rVV10": 3.64, "PBEsol": 3.42, "HSE06": 3.64, "DD-PBE0": 3.64}, "r²SCAN": {"lowest_site": {"film's_bonds_changed": {"broken": {"Si–C": 3}, "made": {"Si–C": 1}}, "neighbours_Å": "C 2.60, H 2.62, H 2.63, H 2.73, H 2.83, H 2.87, C 2.92, H 2.95", "cell's_moment_μB": 0, "film's_strain_energy_eV": 3.54, "atoms_within_3.6_Å_of_the_guest_xyz": "C -0.66 2.27 1.09; H -1.46 2.14 0.37; H 0.02 -2.19 1.45; H -1.87 -1.96 -0.38; H 2.25 1.69 -0.33; H -1.56 0.60 -2.34; C -2.90 0.38 0.10; H 1.20 -0.96 -2.53; H 2.00 -1.97 -1.31; H 2.26 -0.87 1.93; H -0.97 2.34 -1.89; Si -2.90 -1.01 -0.99; H -0.65 -0.11 3.17; H -1.16 -1.04 -2.88; C -1.99 -0.37 -2.61; C 0.80 -2.95 1.49; C 2.09 -1.55 -2.32; H 1.48 0.89 -3.10"}, "highest_top": {"distance_from_the_lowest_site_Å": 7.9, "film's_bonds_changed_since_then": {"broken": {"Si–C": 4}, "made": {"Si–C": 4, "Si–Si": 1}}, "neighbours_Å": "H 2.29, H 2.43, H 2.50, H 2.50, H 2.59, H 2.72, Si 2.79", "cell's_moment_μB": 0, "film's_strain_energy_eV": 4.82, "atoms_within_3.6_Å_of_the_guest_xyz": "H 0.89 1.90 -0.90; H -0.86 -0.49 2.22; H -0.41 -2.22 -1.06; H -0.65 -0.04 -2.42; H 2.33 -0.16 1.12; H 1.40 0.96 2.12; Si -2.50 -1.22 0.19; C -1.89 -0.74 1.95; C 2.26 0.88 1.44; H -2.21 0.25 -1.90; H 1.12 0.11 -2.73; C -1.47 -2.44 -0.87; Si 2.15 2.08 -0.09; C -2.87 0.18 -1.03; H 0.38 -2.85 1.33; C 0.13 -0.06 -3.18; H 0.81 -1.61 2.96; H 2.68 -1.57 1.71"}, "hops": [{"top_eV": 2.84, "neighbours_at_the_top_Å": "H 2.42, H 2.53, H 2.55, H 2.79, H 2.87, H 2.88, H 2.90, H 2.92, C 2.98, H 3.03, C 3.19", "next_site_eV": 2.5, "neighbours_there_Å": "H 2.54, H 2.56, H 2.61, H 2.64, H 2.81, H 2.86, C 2.86, C 3.00, C 3.00, C 3.38", "guest_moves_Å": 3.6, "film's_largest_move_Å": 2.1, "lesser_sites_passed": 2}, {"top_eV": 3.05, "neighbours_at_the_top_Å": "H 2.51, H 2.56, H 2.62, H 2.77, H 2.81, H 2.82, C 2.85, C 2.97, C 3.36", "next_site_eV": 1.24, "neighbours_there_Å": "H 2.52, H 2.58, H 2.64, H 2.70, H 2.80, H 2.80, C 2.90, H 3.02, Si 3.03, Si 3.19, C 3.30", "guest_moves_Å": 0.2, "film's_largest_move_Å": 1.6}, {"top_eV": 3.2, "neighbours_at_the_top_Å": "H 2.30, H 2.38, H 2.53, H 2.75, H 2.76, H 2.87, C 3.24, C 3.26", "next_site_eV": 1.67, "neighbours_there_Å": "H 2.37, H 2.42, H 2.45, H 2.48, H 2.51, H 2.52, H 2.69, H 2.73, H 2.78, H 2.83", "guest_moves_Å": 2.8, "film's_largest_move_Å": 2.5}, {"top_eV": 3.42, "neighbours_at_the_top_Å": "H 2.23, H 2.38, H 2.44, H 2.45, H 2.47, H 2.54, H 2.73, H 2.82, C 2.94", "next_site_eV": 2.2, "neighbours_there_Å": "H 2.33, H 2.54, H 2.64, H 2.69, H 2.71, H 2.75, H 2.88, H 2.93, H 2.98, H 3.02", "guest_moves_Å": 6.0, "film's_largest_move_Å": 0.6, "lesser_sites_passed": 1}, {"top_eV": 3.66, "neighbours_at_the_top_Å": "H 2.29, H 2.43, H 2.50, H 2.50, H 2.59, H 2.72, Si 2.79", "next_site_eV": 0.53, "neighbours_there_Å": "H 2.37, H 2.58, C 2.61, H 2.63, H 2.66, H 2.68, C 2.81, Si 3.02", "guest_moves_Å": 4.4, "film's_largest_move_Å": 0.4, "lesser_sites_passed": 1}], "film's_bonds_changed_at_the_end": {"broken": {"Si–C": 4}, "made": {"Si–C": 4, "Si–Si": 1}}, "lasting_change_in_the_film_eV": -0.14}}, "cell 3": {"search": "8 paths that a learned potential proposed, 295 pulls (54 of them drawing together atoms of the film that had lost a bond) and 5 bands met 152 sites and 59 converged saddles, in 16,672 force calls, of which the last 3,863 gained little or nothing.", "barrier_eV": {"r²SCAN": 1.88, "r²SCAN+rVV10": 1.87, "PBEsol": 1.71, "HSE06": 1.92, "DD-PBE0": 1.94}, "r²SCAN": {"lowest_site": {"film's_bonds_changed": {"broken": {"Si–C": 2, "Si–H": 1}, "made": {"Si–H": 1}}, "neighbours_Å": "H 2.59, C 2.68, H 2.80, H 2.92, H 2.93, H 2.93, H 2.97, Si 3.48", "cell's_moment_μB": 0, "film's_strain_energy_eV": 3.1, "atoms_within_3.6_Å_of_the_guest_xyz": "H -2.36 0.58 -0.89; C -0.49 2.59 -0.45; H 0.00 -2.28 -1.62; H -0.09 2.75 0.56; H 0.77 -2.82 -0.03; H 0.67 0.12 2.85; H -0.02 -0.91 -2.79; C -2.82 -0.42 -0.76; H 0.98 1.49 -2.37; C -0.52 -1.83 -2.47; H -2.04 1.51 1.90; H 2.74 1.58 -0.55; Si 0.90 2.82 -1.62; H 2.03 2.77 0.51; Si -1.66 -1.01 2.89; C -0.22 0.06 3.48; H -0.08 -2.75 2.25; Si -3.29 -0.89 1.05"}, "highest_top": {"distance_from_the_lowest_site_Å": 3.6, "film's_bonds_changed_since_then": {"broken": {"Si–C": 1, "Si–Si": 1}, "made": {"Si–C": 1}}, "neighbours_Å": "H 2.39, H 2.41, H 2.51, H 2.52, H 2.54", "cell's_moment_μB": 0, "lowest_empty_level": {"over_the_film's_valence_edge_eV": 1.69, "share_on_the_guest": 0.3}, "film's_strain_energy_eV": 2.72, "atoms_within_3.6_Å_of_the_guest_xyz": "H 0.02 -2.35 -0.43; H 2.10 -0.51 -1.07; H -2.37 0.74 0.39; H 1.27 2.07 -0.69; H -0.82 -1.47 1.90; H -0.30 2.32 -1.98; C -2.92 0.01 1.00; H -0.83 1.29 2.92; Si -2.06 -0.82 2.51; C 2.27 2.24 -1.10; Si 3.13 0.56 -1.44"}, "hops": [{"top_eV": 1.5, "neighbours_at_the_top_Å": "H 2.54, H 2.60, H 2.68, C 2.83, H 2.87, Si 3.38", "next_site_eV": 0.61, "neighbours_there_Å": "H 2.50, H 2.64, H 2.74, H 2.81, H 2.81, H 2.85, H 3.00, H 3.02, Si 3.28", "guest_moves_Å": 0.2, "film's_largest_move_Å": 1.2}, {"top_eV": 1.88, "neighbours_at_the_top_Å": "H 2.39, H 2.41, H 2.51, H 2.52, H 2.54", "next_site_eV": 1.13, "neighbours_there_Å": "H 2.42, H 2.49, H 2.53, H 2.53, H 2.72, C 2.95, C 3.38", "guest_moves_Å": 5.2, "film's_largest_move_Å": 1.2}, {"top_eV": 1.88, "neighbours_at_the_top_Å": "H 2.44, H 2.48, H 2.71, H 2.77, H 2.82, H 2.87, H 2.90", "next_site_eV": 0.22, "neighbours_there_Å": "H 2.29, H 2.49, H 2.52, H 2.60, H 2.62, H 2.72, H 2.98, C 3.25", "guest_moves_Å": 0.3, "film's_largest_move_Å": 4.1, "lesser_sites_passed": 2}, {"top_eV": 1.6, "top_is": "the highest point of a pull or a band, as no saddle converged", "neighbours_at_the_top_Å": "H 2.31, H 2.33, H 2.35, H 2.46, H 2.59, H 2.73", "next_site_eV": 0.55, "neighbours_there_Å": "H 2.36, H 2.39, H 2.52, H 2.54, H 2.67, H 2.70, H 2.76, H 2.84, H 3.06", "guest_moves_Å": 5.9, "film's_largest_move_Å": 4.3, "lesser_sites_passed": 1}], "film's_bonds_changed_at_the_end": {"broken": {"Si–C": 1, "Si–H": 1, "Si–Si": 1}, "made": {"Si–Si": 1, "Si–C": 1, "Si–H": 1}}, "lasting_change_in_the_film_eV": 0.84}}}, "doubts": ["Some of these results are doubtful; see the notes after them."], "notes_on_the_results": {"doubts": ["In cell 1 the guest leaves the film damaged, so a lower way probably exists, which may be a collective one.", "In cell 3 the guest leaves the film damaged, so a lower way probably exists, which may be a collective one."]}, "run_times": ["further relaxations at one charge, in r²SCAN at the searches' cutoff, in our DFT code, 3 runs (145 atoms): 52 to 67 s each on one H100.", "a stretch of the search for hops, in r²SCAN at the searches' cutoff, in our DFT code, 7 runs (145 atoms): 260 to 1,212 s each on one H100.", "searches for saddles and their ends with a learned potential, and not DFT, 6 runs (145 atoms): 139 to 339 s each on one shared H100.", "saddles from proposed paths, in r²SCAN at the searches' cutoff, in our DFT code, 3 runs (145 atoms): 152 to 248 s each on one H100.", "bands that could complete a lower chain, in r²SCAN at the searches' cutoff, in our DFT code (145 atoms): 70 s on one H100.", "single points in r²SCAN, with the search for lower states, in our DFT code, 12 runs (144 to 145 atoms): 98 to 846 s each on 8 vCPUs (AMD EPYC 9755).", "single points in r²SCAN, then r²SCAN+rVV10, then PBEsol, with the search for lower states, in our DFT code, 7 runs (145 atoms): 79 to 224 s each on 8 vCPUs (AMD EPYC 9755).", "single points in HSE06, then DD-PBE0, with the search for lower states, in our DFT code, 7 runs (145 atoms): 13 to 34 s each on one H100.", "relaxations of the film with the guest taken out, in r²SCAN at the searches' cutoff, in our DFT code, 3 runs (144 atoms): 261 to 455 s each on 4 vCPUs (AMD EPYC 9755)."]}